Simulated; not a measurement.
{"formula": "Ba2BiIr3O12", "space_group": "C2/m", "property": "surface energy and work function", "of": {"face": "(2 0 -1)", "termination": "half a plane of Bi, with Ba at 0.82 Å beneath it as cut"}, "method": {"name": "r²SCAN on a slab", "program": "dft", "known_error": "In our r²SCAN tests on four faces of Fe and Ni, work functions were 0.25 to 1.0 eV too low, and Fe's mean surface energy matched measurement; other magnets' are untested."}, "notes": ["The slab was started in the crystal's magnetic order, and no other was tried at the face.", "The surface stress is rough: in our test on one face of a metal, it went from 0.8 to 1.9 N/m with the mesh and the thickness.", "The moments are sizes, for each element's outermost atoms, however deep those lie. Each is within a sphere whose radius is about 0.4 of its atom's shortest bond, so a change in that bond at the face changes the value by that alone.", "The cut leaves half of one plane on each side, and a face that ends in a whole plane can have very different values.", "The cut breaks 13.8 Ba–O (2.72 to 2.95 Å) and 9.2 Bi–O (2.19 to 2.46 Å) bonds per nm², for the two new faces together.", "The slab is bare and stoichiometric. A learned potential (PET-OMat) chose its cut and starting positions, from which r²SCAN relaxed it, with its middle held. A reconstruction may have been missed, and no other thickness was tried.", "The values leave out spin–orbit coupling.", "The remaining notes are on the crystal's structure and ground state.", "Without a U, r²SCAN can turn an insulating oxide or halide with moments into a metal.", "The magnetic orders were compared without spin–orbit coupling, which is strong on Ir, and can change which is lowest.", "r²SCAN can give a metal moments that are too large, or that the real one lacks, and can choose the wrong order."], "caution": "Some of these results are doubtful; see the notes after them.", "structure": {"cell": {"a": 12.221, "b": 6.993, "c": 7.278, "beta": 125.68}, "sites": [["Ba", "4i", 0.3984, 0, 0.6557], ["Bi", "2a", 0, 0, 0], ["Ir", "2c", 0, 0, 0.5], ["Ir", "4e", 0.25, 0.25, 0], ["O", "4i", 0.1012, 0, 0.3664], ["O", "4i", 0.2228, 0, 0.077], ["O", "8j", 0.1091, 0.3051, 0.0277], ["O", "8j", 0.1167, 0.2142, 0.6792]], "relaxed_in": "r²SCAN", "starting_structure": "a calculated one from the Alexandria database", "slab": {"atoms": 72, "thickness_A": 11.7, "surface_cell": {"a": 7.12, "b": 12.18, "gamma": 91.2}}}, "values": {"surface_energy_J_per_m2": null, "work_function_eV": 4.11, "tensile_surface_stress_averaged_over_directions_N_per_m": -0.8, "outer_atoms_move_out_from_slab_middle_A": {"Bi": -0.24}, "moment_within_spheres_of_topmost_atoms_μB": {"Ir": {"least": 0, "greatest": 0.69}}, "their_moment_within_spheres_in_the_crystal_μB": {"Ir": 0.67}}, "ground_state": {"method": "r²SCAN", "program": "dft", "energy_above_hull_meV_per_atom": 39, "magnetic_order": "antiferromagnetic"}, "notes_on_the_results": {"notes": ["Relaxed in a learned potential, the crystal would itself distort in this face's cell. That may have lowered the surface energy by up to 0.08 J/m², so it isn't given as a value. The slab's free planes may have distorted too, so its other values are less sure.", "Another cut of this face gives 0.64 J/m², as the mean of its two sides.", "The remaining notes are on the crystal's structure and ground state.", "The crystal's relaxation began in space group R-3m with 18 atoms in the primitive cell, and didn't keep that symmetry.", "Against the structure on which the magnetic orders were first compared, the lowest one's relaxation strains the crystal by up to 2.6% and shifts atoms by up to 0.80 Å."]}, "run_times": {"this_property": ["The learned potential PET-OMat, first guess at the structure, which DFT may not use (36 atoms): 13 s on 4 vCPUs (AMD EPYC).", "The learned potential PET-OMat, screening and relaxations of candidate slabs, 4 runs: from 5.0 min (at most 96 atoms, 1 face) to 21 min (at most 159 atoms, 8 faces) on 16 vCPUs (AMD EPYC), summing to 47 min.", "r²SCAN relaxation in a fixed cell, 4 runs (spin-polarised, cell with vacuum): from 2.6 min (36 atoms, 36 k-points, 8 steps) to 18 min (108 atoms, 18 k-points, 9 steps) on 16 vCPUs (Intel Xeon), summing to 39 min.", "r²SCAN single point, 8 runs (spin-polarised): from 3.2 min (36 atoms, 64 k-points, cell with vacuum) to 16 min (108 atoms, 32 k-points, cell with vacuum) on 16 vCPUs (Intel Xeon), summing to 76 min.", "Together these used 43 vCPU-hours.", "These runs were for 4 cuts of its faces together."]}}